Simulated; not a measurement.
{"formula": "Rb2Te3", "space_group": "Pnma", "property": "relaxed structure and formation energy", "method": {"name": "r²SCAN+rVV10", "program": "dft", "known_error": "On compounds with a large volume per atom in our tests, it missed measured formation enthalpies by 0.06 eV per atom and volumes by 1.7% on average. Its competing phases and elements may have used one too. Put on one zero, their energies agreed within 0.13 meV per atom in nine of ten, but about one magnetic run in fifty ended in another state."}, "notes": ["A learned potential took the relaxation's first steps, and DFT finished it. No distortion of lower symmetry was looked for, except any that an order of spins or orbitals brings, so the crystal may be unstable against one.", "The values with spin–orbit coupling rest on a further run, with no atom moved. All the others leave it out.", "The hull is built from a list of measured and predicted phases of these elements, in the same method. Most of those were relaxed by a learned potential and then loosely by DFT, which in a few left the potential's cell as it was.", "A label such as Te1 counts that element's sites, in the structure's order.", "The formation energy is relative to bcc Rb and trigonal Te.", "Without spin–orbit coupling, a narrow gap in r²SCAN+rVV10 of a compound of Sb, Te, Hg or Tl can be too wide as well as too narrow."], "structure": {"cell": {"a": 16.203, "b": 10.618, "c": 4.646}, "sites": [["Rb", "8d", 0.1234, 0.0314, 0.2188], ["Te", "4c", 0.0139, 0.25, 0.7024], ["Te", "4c", 0.2413, 0.25, 0.7822], ["Te", "4c", 0.376, 0.25, 0.1744]], "relaxed_in": "r²SCAN+rVV10", "before_relaxation": {"source": "a measured one from the Crystallography Open Database", "space_group": "Pnma", "cell": {"a": 16.109, "b": 10.591, "c": 4.786}, "sites": [["Rb", "8d", 0.1228, 0.0315, 0.2097], ["Te", "4c", 0.016, 0.25, 0.6916], ["Te", "4c", 0.2419, 0.25, 0.7865], ["Te", "4c", 0.3766, 0.25, 0.1569]]}}, "values": {"formation_energy_eV_per_atom": -0.873, "energy_above_hull_meV_per_atom": 0, "cohesive_energy_eV_per_atom": 2.71, "band_gap_eV": 0.93, "gap_is_direct": false, "least_direct_gap_eV": 1.15, "density_g_per_cm3": 4.6, "volume_Å3_per_atom": 39.96, "magnetic_order": "none", "formation_energy_with_spin_orbit_eV_per_atom": -0.87, "band_gap_with_spin_orbit_eV": 0.92, "least_direct_gap_with_spin_orbit_eV": 1.02, "dimensions_of_bonding": 3, "is_polar": false, "nearest_neighbours_Å": {"Te–Te": 2.84, "Rb–Te": 3.63}, "neighbours": {"Rb": "8 Te at 3.63 to 3.99 Å [2 more Te at 4.66 to 4.71 Å]", "Te1": "1 Te at 2.84 Å and 6 Rb (2 at 3.68, 2 at 3.74 and 2 at 3.78 Å)", "Te2": "1 Te at 2.84 Å and 6 Rb (2 at 3.63, 2 at 3.72 and 2 at 3.99 Å)", "Te3": "2 Te at 2.84 Å (102° apart) and 4 Rb (2 at 3.66 and 2 at 3.91 Å)"}, "lowest_mixture_of_other_formulas": [{"formula": "Rb2Te2", "space_group": "Pbam", "share_of_atoms": 0.533, "formation_energy_eV_per_atom": -1.033, "structure_is_from": "the Materials Project"}, {"formula": "Rb2Te5", "space_group": "C2/m", "share_of_atoms": 0.467, "formation_energy_eV_per_atom": -0.642, "structure_is_from": "the Materials Project"}], "energy_above_that_mixture_meV_per_atom": -22}, "measured": ["Measured at an unlisted temperature: a = 16.109 Å, b = 10.591 Å and c = 4.786 Å (Böttcher, Journal of the Less-Common Metals 70, 263, 1980; COD 1520875). The relaxed volume is 2.1% smaller. In the measured cell, the relaxed fractional coordinates put every atom within 0.09 Å of its measured place.", "Measured: volume 40.83 Å³/atom (diffraction)."], "notes_on_the_results": {"notes": ["Another structure of this formula, one built by analogy with a form of Cs₂Te₃, in space group Cmc2_1, lies 4 meV per atom above the crystal, which counts as a tie, and has nearly the same volume.", "No moments survive from a start with parallel spins.", "The band gap is indirect, from a point near k = (0.17, 0, 0) to a point near k = (0, 0, 0.22). The least direct gap lies at a point near k = (0, 0, 0.15). Here k is in the reciprocal axes of the conventional cell."]}, "run_times": {"relaxation_and_ground_state": ["r²SCAN+rVV10 single point, 2 runs (20 atoms, 16 k-points): 28 s and 44 s (spin-polarised) on 4 vCPUs (Intel Xeon).", "r²SCAN+rVV10 relaxation (20 atoms, 30 k-points, 11 steps): 2.0 min on 4 vCPUs (Intel Xeon 6975P-C).", "r²SCAN+rVV10 relaxation (20 atoms, 48 k-points, 2 steps): 3 s on one H100 GPU.", "r²SCAN+rVV10 single point with band energies (20 atoms, 36 k-points, bands at 53 k-points): 25 s on 16 vCPUs (AMD EPYC).", "r²SCAN+rVV10 single point with band energies, 3 runs (20 atoms, 36 k-points): from 36 s (bands at 19 k-points) to 57 s (bands at 17 k-points) on 4 vCPUs, summing to 2.4 min.", "r²SCAN+rVV10+SOC single point with band energies (20 atoms, 16 k-points, bands at 16 k-points): 30 s on 16 vCPUs (AMD EPYC).", "Together these used 37 vCPU-minutes and 3 s of an H100."]}}